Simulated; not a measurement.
{"material": "amorphous SiO₂/largely crystalline HfO₂ with an oxide layer of 50% Ba and 50% Nd", "family": "dipole layers between amorphous silica and largely crystalline hafnia", "design": {"dopant": "Ba", "codopant": "Nd", "share": 50}, "added_cations_1e14_per_cm2": {"Ba": 3.63, "Nd": 3.63}, "method": "Learned potentials made this structure. NEP89 quenched the two films, and PET-MAD relaxed them, and then, with every mass set to 25 u, melted the middle of the stack at 5000 K, held it at 3200 K for 4.5 ps, cooled it to 1400 K in 9 ps and then to 100 K, and relaxed it. r²SCAN in our DFT code at 500 eV (PAW, Γ point, dipole correction) then relaxed it for up to 12 steps, towards 0.12 eV/Å. Atoms tagged 0 stayed where the potentials put them, and those tagged 2 moved as one body. The undoped stacks' and crystalline oxides' values were calculated beforehand in our DFT code, with the same PAW files. A threshold shift is the vacuum step of a blank, which is the same stack with a layer of HfO₂, less this stack's. The learned potential is poor for open 4f shells, so it melted La in place of Nd, and only the DFT relaxation tells the two apart. There Nd is trivalent, with its 4f electrons held in the core, so their levels are left out of the gap.", "check_against_measurements": "This method missed its check: for six elements, differences between mean shifts were 0.32 V off, where 0.25 was allowed and predicting no change gives 0.44. That supports a large change's direction, and not its size. The other quantities are unchecked. No measured shift was compared for Ba. No measured shift was compared for Nd.", "limits": "There is no silicon channel, gate metal or fixed charge, and the layer was put at the interface by hand. The potentials have no explicit long-range electrostatics. PET-MAD's energies favour large dipoles more than r²SCAN's do, so it probably exaggerates differences between layers. The slab's free faces can set its gap. The melt's height is fixed by an assumed volume for each oxide, which the added thickness mostly repeats.", "note": "This is one small glass. Its step scatters from glass to glass by 0.6 to 1.2 V, depending on the layer, so only the mean of many is a prediction. A state's shares are as our DFT code divides it among the atoms, and another division would give other shares.", "caution": "Some of these results are doubtful; see the notes after them.", "zero_of_the_shifts": "The blank only adds HfO₂ to HfO₂, which should shift nothing, yet its vacuum step lies 0.26 ± 0.05 V from that of the stack with no layer, for an unknown cause. So the zero of these shifts is unsure by about that much, and those from the blank were mostly more negative than the measured ones.", "threshold_shift_of_all_cells_V": {"mean": -1.04, "standard_error": 0.076, "cells": 128, "mean_from_the_stack_with_no_layer": -0.775}, "r2SCAN": {"vacuum_step_hafnia_less_silica_eV": -1.027, "slab_gap_eV": 4.286, "highest_filled_state_shares": {"O": 0.95, "Si": 0.0, "Hf": 0.04, "Ba": 0.0, "Nd": 0.0}, "lowest_empty_state_shares": {"O": 0.56, "Si": 0.04, "Hf": 0.18, "Ba": 0.14, "Nd": 0.08}, "threshold_shift_V": -0.343, "largest_force_left_eV_per_angstrom": 1.688, "dopants": {"Ba": {"effective_coordination_number": 5.91, "oxygen_bond_angstrom": 2.704, "share_of_its_oxygens_on_Si": 0.43, "share_of_its_oxygens_on_Hf": 0.61}, "Nd": {"effective_coordination_number": 5.33, "oxygen_bond_angstrom": 2.332, "share_of_its_oxygens_on_Si": 0.61, "share_of_its_oxygens_on_Hf": 0.39}}, "Si_O_Si_bridges": 43, "oxygens_on_one_Si": 11, "O_O_bonds": 0}, "structure_from_the_learned_potentials": {"cell_angstrom": [10.5, 10.5, 30.0], "elements": "O O Si O O O O Si Si O O Si O O O Si O O Si Si Si O O Si O O O Si O O Si Si O O O O O Si Si O O O Si Si O O Si O O Si O O O O O O O O O Si O Si Si O O O O Si Si O O Si Hf O O O Hf Hf O O O Hf O Hf O Hf Hf O O Hf Hf O O O O Hf O O O O Hf Hf O Hf Hf O O O O O O O O O Hf Hf Hf Hf O O O O O Hf O O Hf O O O O Hf O O O Hf Hf O O O Hf O O O Ba Ba O O Ba O Nd Nd Ba O Nd O O Nd O O O O", "tags": "100010111010110001101101111100110011101101010001000101011110010100001000112212121111212222222122211212122112112211121222122111111112122211221221111111111111111111", "positions_angstrom": [[0.25, 4.702, 12.273], [0.514, 7.755, 8.242], [7.578, 5.099, 6.281], [5.448, 2.96, 7.635], [10.229, 10.294, 11.337], [6.96, 9.418, 6.064], [0.633, 5.83, 14.643], [10.074, 4.883, 13.819], [2.859, 0.421, 9.8], [1.35, 4.02, 5.696], [4.482, 0.979, 13.42], [0.034, 3.964, 6.681], [1.67, 1.364, 10.433], [6.558, 9.884, 14.765], [3.249, 5.728, 5.927], [6.077, 6.374, 8.534], [7.47, 6.648, 5.707], [10.034, 6.373, 10.243], [0.269, 1.274, 11.253], [3.808, 7.034, 6.691], [8.252, 2.526, 11.19], [9.8, 2.49, 10.7], [5.039, 7.69, 5.862], [9.646, 2.023, 13.75], [1.173, 7.07, 12.389], [2.616, 9.674, 13.351], [8.069, 9.19, 9.816], [5.957, 4.498, 10.731], [6.71, 7.757, 7.968], [0.316, 5.029, 7.872], [7.937, 0.214, 9.433], [6.303, 8.625, 13.79], [4.504, 6.445, 8.065], [2.979, 3.756, 7.768], [10.105, 3.414, 14.56], [3.688, 10.358, 11.052], [2.983, 5.374, 13.373], [4.164, 3.02, 8.592], [0.772, 5.905, 11.309], [5.169, 8.994, 12.676], [4.05, 3.232, 5.444], [1.758, 5.771, 9.982], [5.555, 2.891, 6.029], [4.018, 10.146, 12.649], [9.461, 0.794, 8.875], [3.743, 1.508, 9.0], [9.966, 0.881, 7.345], [7.763, 8.252, 13.22], [0.534, 10.145, 7.033], [2.902, 4.169, 6.176], [2.411, 9.718, 8.772], [6.136, 6.006, 10.103], [6.595, 4.036, 5.516], [7.545, 1.158, 10.7], [0.008, 2.388, 7.068], [8.365, 2.536, 12.821], [2.537, 7.57, 14.828], [5.562, 4.483, 12.265], [5.784, 7.302, 14.609], [0.559, 6.25, 8.883], [9.084, 4.483, 6.115], [1.95, 6.455, 13.822], [1.488, 8.949, 7.686], [4.677, 3.767, 9.957], [8.576, 0.774, 6.535], [6.12, 1.372, 5.853], [6.996, 5.216, 7.816], [7.029, 0.372, 6.79], [2.309, 9.234, 14.91], [2.605, 8.134, 6.8], [6.599, 0.377, 8.414], [6.583, 7.89, 6.343], [6.837, 2.104, 19.317], [5.414, 9.094, 20.621], [6.508, 5.621, 24.548], [1.59, 0.373, 22.742], [4.163, 3.747, 20.442], [2.7, 9.12, 23.024], [8.313, 3.83, 18.882], [9.366, 3.871, 22.544], [3.558, 9.685, 15.872], [4.979, 4.02, 17.196], [8.202, 0.439, 18.89], [1.681, 2.036, 19.239], [4.066, 2.123, 24.512], [1.606, 9.253, 19.186], [0.114, 0.369, 24.129], [4.12, 0.373, 22.548], [9.315, 2.122, 24.503], [2.703, 2.122, 23.033], [7.95, 5.62, 23.02], [9.313, 5.625, 24.499], [6.51, 9.116, 24.549], [2.887, 2.141, 20.911], [1.257, 2.121, 24.556], [5.365, 0.367, 24.133], [4.117, 3.87, 22.549], [2.951, 0.39, 18.906], [9.191, 0.964, 14.817], [6.836, 3.868, 22.741], [4.128, 7.477, 20.383], [5.364, 7.367, 24.126], [6.563, 5.335, 16.967], [5.364, 3.868, 24.134], [7.952, 2.119, 23.026], [0.169, 5.651, 20.27], [3.082, 7.85, 18.688], [1.587, 3.87, 22.743], [0.267, 9.206, 20.715], [8.257, 7.413, 18.827], [9.364, 7.369, 22.537], [6.836, 0.369, 22.739], [4.97, 3.32, 15.334], [3.323, 5.598, 20.772], [9.683, 3.918, 20.384], [0.112, 3.87, 24.132], [6.897, 9.175, 19.182], [2.7, 5.622, 23.026], [1.256, 5.623, 24.55], [9.368, 0.374, 22.541], [5.677, 6.983, 19.213], [4.114, 7.368, 22.542], [6.509, 2.117, 24.552], [4.319, 0.336, 20.421], [8.213, 2.108, 20.897], [0.251, 2.134, 20.709], [9.562, 0.403, 20.436], [6.452, 2.38, 17.344], [0.415, 0.463, 18.74], [0.318, 7.859, 18.579], [8.132, 5.603, 20.837], [0.112, 7.37, 24.124], [8.242, 9.146, 20.848], [1.583, 7.371, 22.732], [4.067, 9.118, 24.499], [7.95, 9.119, 23.018], [7.212, 5.663, 18.926], [5.403, 2.102, 20.751], [6.834, 7.37, 22.731], [1.258, 9.117, 24.549], [9.672, 7.431, 20.31], [9.316, 9.121, 24.494], [4.065, 5.623, 24.504], [3.354, 3.297, 18.588], [3.284, 3.086, 12.607], [8.962, 8.97, 15.811], [0.486, 1.747, 12.828], [0.86, 9.514, 15.455], [1.497, 5.72, 17.836], [0.473, 3.456, 18.524], [5.27, 0.849, 15.784], [9.155, 8.388, 11.513], [9.274, 2.279, 16.974], [3.806, 5.541, 16.839], [4.707, 7.646, 16.73], [7.406, 3.757, 10.576], [2.89, 9.151, 20.894], [6.374, 5.09, 14.31], [8.614, 5.479, 13.81], [5.757, 4.175, 19.299], [6.533, 8.931, 17.278], [5.698, 0.401, 18.946]]}, "structure_after_r2SCAN": {"cell_angstrom": [10.5, 10.5, 30.0], "elements": "O O Si O O O O Si Si O O Si O O O Si O O Si Si Si O O Si O O O Si O O Si Si O O O O O Si Si O O O Si Si O O Si O O Si O O O O O O O O O Si O Si Si O O O O Si Si O O Si Hf O O O Hf Hf O O O Hf O Hf O Hf Hf O O Hf Hf O O O O Hf O O O O Hf Hf O Hf Hf O O O O O O O O O Hf Hf Hf Hf O O O O O Hf O O Hf O O O O Hf O O O Hf Hf O O O Hf O O O Ba Ba O O Ba O Nd Nd Ba O Nd O O Nd O O O O", "tags": "100010111010110001101101111100110011101101010001000101011110010100001000112212121111212222222122211212122112112211121222122111111112122211221221111111111111111111", "positions_angstrom": [[-0.173, 4.99, 12.237], [0.514, 7.755, 8.242], [7.578, 5.099, 6.281], [5.448, 2.96, 7.635], [10.021, 10.409, 11.383], [6.96, 9.418, 6.064], [0.446, 6.082, 14.565], [9.997, 4.92, 13.84], [2.723, 0.5, 9.731], [1.35, 4.02, 5.696], [4.328, 1.121, 13.49], [0.034, 3.964, 6.681], [1.398, 1.389, 9.998], [6.72, 9.997, 14.287], [3.249, 5.728, 5.927], [6.077, 6.374, 8.534], [7.47, 6.648, 5.707], [10.043, 6.445, 10.204], [0.155, 1.324, 11.028], [3.808, 7.034, 6.691], [8.208, 2.539, 11.245], [9.688, 2.595, 10.598], [5.039, 7.69, 5.862], [9.957, 2.033, 13.62], [0.597, 7.547, 12.323], [2.237, 10.092, 13.534], [8.065, 9.203, 9.684], [5.83, 4.57, 10.774], [6.71, 7.757, 7.968], [0.316, 5.029, 7.872], [7.928, 0.248, 9.427], [6.12, 8.717, 13.501], [4.504, 6.445, 8.065], [2.979, 3.756, 7.768], [10.492, 3.435, 14.4], [3.29, 10.615, 11.183], [2.133, 5.798, 12.493], [4.164, 3.02, 8.592], [0.832, 6.058, 11.389], [4.744, 9.123, 12.688], [4.05, 3.232, 5.444], [1.764, 5.887, 9.993], [5.555, 2.891, 6.029], [3.689, 10.354, 12.743], [9.461, 0.794, 8.875], [3.743, 1.508, 9.0], [9.966, 0.881, 7.345], [7.301, 7.926, 12.739], [0.534, 10.145, 7.033], [2.902, 4.169, 6.176], [2.411, 9.718, 8.772], [6.125, 6.026, 10.095], [6.595, 4.036, 5.516], [7.5, 1.188, 10.692], [0.008, 2.388, 7.068], [8.532, 2.464, 12.86], [2.316, 7.824, 14.609], [5.264, 4.76, 12.246], [5.553, 7.562, 14.526], [0.559, 6.25, 8.883], [9.084, 4.483, 6.115], [1.51, 6.89, 13.576], [1.488, 8.949, 7.686], [4.64, 3.775, 9.956], [8.576, 0.774, 6.535], [6.12, 1.372, 5.853], [6.996, 5.216, 7.816], [7.029, 0.372, 6.79], [2.216, 9.465, 15.047], [2.605, 8.134, 6.8], [6.599, 0.377, 8.414], [6.583, 7.89, 6.343], [6.384, 2.471, 18.906], [4.938, 9.452, 20.154], [6.05, 5.98, 24.081], [1.131, 0.732, 22.275], [3.671, 4.084, 19.985], [2.242, 9.479, 22.557], [7.846, 4.193, 18.459], [8.907, 4.23, 22.076], [3.636, 9.795, 15.736], [4.522, 4.272, 16.749], [7.744, 0.775, 18.444], [1.198, 2.374, 18.756], [3.607, 2.482, 24.045], [1.144, 9.59, 18.375], [-0.345, 0.728, 23.662], [3.661, 0.732, 22.081], [8.856, 2.481, 24.036], [2.244, 2.481, 22.566], [7.492, 5.979, 22.553], [8.854, 5.984, 24.032], [6.051, 9.475, 24.081], [2.406, 2.484, 20.437], [0.798, 2.48, 24.089], [4.906, 0.726, 23.666], [3.658, 4.229, 22.082], [2.473, 0.753, 18.408], [9.626, 0.988, 14.75], [6.377, 4.227, 22.274], [3.603, 7.85, 19.943], [4.905, 7.726, 23.659], [6.068, 5.682, 16.613], [4.905, 4.228, 23.667], [7.493, 2.478, 22.559], [-0.304, 6.017, 19.835], [2.635, 8.148, 18.18], [1.128, 4.23, 22.276], [-0.159, 9.566, 20.056], [7.755, 7.765, 18.391], [8.905, 7.728, 22.07], [6.378, 0.728, 22.272], [4.674, 3.754, 14.874], [2.846, 5.946, 20.31], [9.248, 4.258, 19.935], [-0.347, 4.229, 23.664], [6.454, 9.568, 18.799], [2.242, 5.981, 22.559], [0.797, 5.982, 24.083], [8.909, 0.733, 22.074], [5.188, 7.294, 18.809], [3.656, 7.727, 22.075], [6.05, 2.476, 24.085], [3.81, 0.678, 19.947], [7.766, 2.473, 20.436], [-0.187, 2.462, 20.266], [9.154, 0.744, 19.956], [6.092, 2.695, 16.893], [-0.095, 0.877, 18.184], [-0.232, 8.142, 18.023], [7.662, 5.95, 20.408], [-0.347, 7.729, 23.656], [7.804, 9.504, 20.399], [1.124, 7.73, 22.264], [3.608, 9.477, 24.032], [7.492, 9.478, 22.551], [6.753, 5.986, 18.568], [4.917, 2.439, 20.302], [6.376, 7.729, 22.264], [0.799, 9.476, 24.081], [9.236, 7.803, 19.83], [8.857, 9.48, 24.027], [3.606, 5.982, 24.037], [2.884, 3.61, 18.121], [3.191, 3.304, 12.786], [8.835, 9.261, 15.931], [0.671, 1.864, 12.533], [1.066, 9.612, 16.17], [1.063, 6.021, 17.362], [-0.028, 3.827, 18.118], [5.368, 0.786, 15.612], [9.039, 8.379, 11.396], [8.783, 2.806, 16.466], [3.34, 5.758, 16.373], [4.458, 7.732, 16.523], [7.258, 3.782, 10.852], [2.412, 9.512, 20.377], [6.241, 5.462, 14.156], [8.482, 5.124, 14.399], [5.294, 4.489, 18.877], [6.196, 9.374, 16.852], [5.228, 0.766, 18.477]]}, "notes_on_the_results": {"known_limit": "Where our DFT code holds a lanthanide's 4f shell in the core, it uses pslibrary's PAW files with an added f projector. That projector was set by agreement with VASP, so a repeat in VASP isn't wholly independent. "}, "run_times": ["melt and quench of 2 cells with the learned potential PET-MAD, 64 runs (162 atoms): 2,136 to 4,537 s each on 4 vCPUs (AMD EPYC, Intel Xeon).", "r²SCAN relaxation in our DFT code, 128 runs (162 atoms): 134 to 1,223 s each on 16 vCPUs (AMD EPYC, Intel Xeon).", "HSE06 single point in our DFT code, 4 runs (162 atoms): 414 to 756 s each on 16 vCPUs (AMD EPYC, Intel Xeon)."]}